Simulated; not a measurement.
{"formula": "Cs3Pb2Br4Cl3", "space_group": "Imm2", "property": "refractive index and optical absorption", "method": {"name": "r²SCAN with spin–orbit coupling, by independent particles, with the shift that would give HSE06's gap without the coupling, and without excitons, local fields or phonons", "program": "dft", "known_error": "In our tests it missed 15 measured gaps of compounds of Tl, Pb or Bi by 0.4 eV on average, mostly too low, and eight refractive indices were 4% too high."}, "notes": ["Each transition is smeared by 0.1 eV, which limits how well an onset is placed.", "If this is a halide perovskite, its gap with the coupling is far too narrow: in our tests by 0.5 eV with germanium, and in static cubic cells by 1.1 to 2.1 with tin and 1.5 with lead.", "The remaining notes are on the crystal's structure and ground state.", "Without spin–orbit coupling, the gap in r²SCAN+rVV10 of a halide of Tl or Pb is typically about 10% too narrow.", "With spin–orbit coupling a gap in r²SCAN+rVV10 is usually too narrow, so it needn't be nearer the real one than the gap without."], "caution": "Some of these results are doubtful; see the notes after them.", "structure": {"cell": {"a": 5.625, "b": 29.008, "c": 5.858}, "sites": [["Cs", "2a", 0, 0, 0], ["Cs", "4d", 0, 0.178, 0.0504], ["Pb", "4d", 0, 0.4016, 0.0464], ["Br", "4d", 0, 0.2997, 0.0457], ["Br", "4d", 0, 0.4089, 0.5471], ["Cl", "2b", 0, 0.5, 0.0589], ["Cl", "4d", 0, 0.0958, 0.554]], "relaxed_in": "r²SCAN+rVV10", "starting_structure": "a calculated one from the Alexandria database"}, "values": {"refractive_index_at_long_wavelengths": 1.96, "electronic_permittivity": 3.86, "refractive_index_at_589_nm": 2.14, "refractive_index_at_589_nm_by_polarisation": {"along a": 2.05, "along b": 2.05, "along c": 2.32}, "birefringence_at_long_wavelengths": 0.125, "birefringence_at_589_nm": 0.276, "abbe_number": null, "onset_of_direct_absorption_at_1_per_μm_eV": 1.83, "onset_above_band_gap_eV": 0.0, "onset_of_direct_absorption_at_10_per_μm_eV": 3.12, "direct_absorption_at_589_nm_per_μm": 3.4, "efficiency_of_an_ideal_solar_cell_0.5_μm_thick_by_direct_absorption_percent": 25.3}, "ground_state": {"method": "r²SCAN+rVV10", "program": "dft", "energy_above_hull_meV_per_atom": 26, "magnetic_order": "none"}, "notes_on_the_results": {"notes": ["Every transition is moved up by 0.29 eV, which without the coupling would make the least direct gap 2.74 eV, as in HSE06. The coupling narrows r²SCAN's least direct gap by 0.91 eV, to 1.54 eV, which the shift makes 1.83 eV. It narrows r²SCAN's band gap by 0.91 eV, and the same change turns the 2.74 eV in HSE06 into 1.83 eV.", "Some polarisation reaches 1 per μm at 1.83 eV, and at 2.11 eV all of them do, a spread of 0.28 eV. By axis, it is first reached at 1.83 eV along a, 2.11 eV along b and 1.83 eV along c.", "Up to 9 eV, the mean ε₂, smoothed by 0.1 eV, has a peak of 3.2 at 4.9 eV.", "Light of 589 nm lies above the direct gap, so the index there is the real part of a complex one, which we haven't tested and which can change fast with the wavelength. The mean index rises by 0.0263 from 656 to 486 nm, for an Abbe number of 43.3, which doesn't count, since the crystal absorbs at or near those wavelengths.", "Sunlight (AM1.5G) offers 18.9 mA/cm² above the band gap of 1.83 eV, of which a film 500 nm thick on a mirror, with no reflection at its front, absorbs 18.0. With only the radiative loss of a perfect absorber with that gap, a film's efficiency would be 25.3%.", "Without the coupling, by the same functional and shift, absorption would reach 1 per μm at 2.74 eV, which is at its band gap of 2.74 eV; the spread between polarisations would be 0.74 eV; the index at 589 nm would be 2.01; a film's efficiency would be 7.9%."]}, "run_times": {"this_property": ["r²SCAN single point, 2 runs (12 atoms): 14 s (25 k-points) and 34 s (80 k-points) on 4 vCPUs (Intel Xeon).", "r²SCAN single point with band energies (12 atoms, 25 k-points, bands at 42 k-points): 18 s on 16 vCPUs (Intel Xeon).", "r²SCAN single point with band energies (12 atoms, 25 k-points, bands at 10 k-points): 26 s on 4 vCPUs (Intel Xeon).", "HSE06 single point with band energies (12 atoms, 25 k-points, bands at 2 k-points): 18 s on 16 vCPUs (Intel Xeon).", "r²SCAN+SOC single point with band energies (12 atoms, 25 k-points, with a search for the band edges over many further k-points): 32 s on 16 vCPUs (Intel Xeon).", "r²SCAN+SOC single point with independent-particle optics (12 atoms, 35 k-points, 945-point k-mesh for the optics, 264 bands): 9.6 min on 16 vCPUs (Intel Xeon).", "r²SCAN single point with independent-particle optics (12 atoms, 35 k-points, 945-point k-mesh for the optics, 132 bands): 1.8 min on 16 vCPUs (Intel Xeon).", "r²SCAN single point with independent-particle optics (12 atoms, 35 k-points, 132 bands, k·p interpolation between the k-points): 3.1 min on 4 vCPUs (Intel Xeon).", "Together these used 3.6 vCPU-hours."]}}